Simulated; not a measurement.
{"material": "amorphous SiO₂/largely crystalline HfO₂ with an oxide layer of 75% Ti and 25% Ho", "family": "dipole layers between amorphous silica and largely crystalline hafnia", "design": {"dopant": "Ho", "codopant": "Ti", "share": 75}, "added_cations_1e14_per_cm2": {"Ho": 1.81, "Ti": 5.44}, "method": "Learned potentials made this structure. NEP89 quenched the two films, and PET-MAD relaxed them, and then, with every mass set to 25 u, melted the middle of the stack at 5000 K, held it at 3200 K for 4.5 ps, cooled it to 1400 K in 9 ps and then to 100 K, and relaxed it. r²SCAN in our DFT code at 500 eV (PAW, Γ point, dipole correction) then relaxed it for up to 12 steps, towards 0.12 eV/Å. Atoms tagged 0 stayed where the potentials put them, and those tagged 2 moved as one body. The undoped stacks' and crystalline oxides' values were calculated beforehand in our DFT code, with the same PAW files. A threshold shift is the vacuum step of a blank, which is the same stack with a layer of HfO₂, less this stack's. The learned potential is poor for open 4f shells, so it melted Y in place of Ho, and only the DFT relaxation tells the two apart. There Ho is trivalent, with its 4f electrons held in the core, so their levels are left out of the gap.", "check_against_measurements": "This method missed its check: for six elements, differences between mean shifts were 0.32 V off, where 0.25 was allowed and predicting no change gives 0.44. That supports a large change's direction, and not its size. The other quantities are unchecked. No measured shift was compared for Ho. Measured with Ti alone, in other stacks: about +0.25 V for 1 nm of its oxide (Maeng et al., Applied Physics Letters 96, 082905, 2010).", "limits": "There is no silicon channel, gate metal or fixed charge, and the layer was put at the interface by hand. The potentials have no explicit long-range electrostatics. PET-MAD's energies favour large dipoles more than r²SCAN's do, so it probably exaggerates differences between layers. The slab's free faces can set its gap. The melt's height is fixed by an assumed volume for each oxide, which the added thickness mostly repeats.", "note": "This is one small glass. Its step scatters from glass to glass by 0.6 to 1.2 V, depending on the layer, so only the mean of many is a prediction. A state's shares are as our DFT code divides it among the atoms, and another division would give other shares.", "caution": "Some of these results are doubtful; see the notes after them.", "zero_of_the_shifts": "The blank only adds HfO₂ to HfO₂, which should shift nothing, yet its vacuum step lies 0.26 ± 0.05 V from that of the stack with no layer, for an unknown cause. So the zero of these shifts is unsure by about that much, and those from the blank were mostly more negative than the measured ones. This layer's mean shift is negative from the blank and positive from the stack with no layer, so the calculation doesn't show which way it moves a threshold.", "threshold_shift_of_all_cells_V": {"mean": -0.212, "standard_error": 0.063, "cells": 127, "mean_from_the_stack_with_no_layer": 0.057}, "r2SCAN": {"vacuum_step_hafnia_less_silica_eV": -0.45, "slab_gap_eV": 3.259, "highest_filled_state_shares": {"O": 0.95, "Si": 0.0, "Hf": 0.05, "Ti": 0.0, "Ho": 0.0}, "lowest_empty_state_shares": {"O": 0.19, "Si": 0.01, "Hf": 0.01, "Ti": 0.78, "Ho": 0.0}, "threshold_shift_V": -0.965, "largest_force_left_eV_per_angstrom": 2.218, "dopants": {"Ho": {"effective_coordination_number": 6.05, "oxygen_bond_angstrom": 2.272, "share_of_its_oxygens_on_Si": 0.45, "share_of_its_oxygens_on_Hf": 0.45}, "Ti": {"effective_coordination_number": 4.38, "oxygen_bond_angstrom": 1.885, "share_of_its_oxygens_on_Si": 0.29, "share_of_its_oxygens_on_Hf": 0.54}}, "Si_O_Si_bridges": 43, "oxygens_on_one_Si": 10, "O_O_bonds": 0}, "structure_from_the_learned_potentials": {"cell_angstrom": [10.5, 10.5, 29.0], "elements": "O O O O O Si Si O Si Si Si O Si Si O O O Si O Si Si O O Si Si Si O O O O O Si O O O O O O O O Si O O O Si O O O O O O O O Si O O O Si Si O Si Si Si O Si O Si O O O O O Hf O O O Hf O Hf O O O O O O O Hf O O O Hf Hf O O O O Hf O O O O O O Hf Hf O Hf O Hf O O Hf O O Hf Hf O O Hf O Hf O Hf O Hf O Hf O O Hf O Hf O O Hf O O O O O O O Hf Hf Ti O O O O O O Ho Ho O O Ti O O O O O Ti Ti Ti O O Ti", "tags": "10101100000011110010110100110001001100111010000101011100101101001011011021122222121211221221222121211111111222211122211221121112221212122121121111111111111111111111111", "positions_angstrom": [[9.823, 7.594, 10.931], [6.463, 9.793, 5.305], [5.454, 7.452, 13.977], [7.145, 3.904, 5.686], [5.222, 3.178, 10.798], [9.336, 0.766, 9.052], [5.062, 9.721, 6.143], [4.737, 3.018, 6.229], [2.286, 0.317, 6.222], [1.471, 7.931, 7.491], [6.609, 5.971, 8.578], [3.157, 4.156, 7.959], [3.546, 6.634, 11.274], [8.754, 4.355, 12.075], [1.219, 8.17, 9.126], [4.82, 5.618, 11.804], [5.326, 6.929, 8.203], [5.747, 4.28, 6.42], [9.14, 5.792, 12.722], [3.699, 2.698, 7.418], [0.308, 8.752, 10.349], [10.319, 0.329, 13.579], [3.79, 0.089, 5.586], [5.938, 4.583, 11.163], [8.681, 3.822, 6.254], [6.807, 9.943, 8.572], [9.896, 9.969, 9.81], [4.036, 8.13, 10.672], [4.597, 8.189, 6.033], [6.177, 4.528, 7.971], [0.676, 4.201, 8.598], [4.126, 2.124, 10.183], [8.748, 3.639, 7.873], [8.982, 10.395, 5.366], [9.333, 3.165, 12.983], [6.67, 5.629, 10.133], [1.889, 9.407, 6.934], [8.011, 6.479, 7.857], [9.834, 2.115, 9.769], [7.703, 0.732, 9.025], [2.239, 4.294, 9.31], [4.516, 2.015, 8.638], [5.352, 9.609, 12.449], [9.978, 0.842, 7.582], [9.97, 1.032, 5.966], [5.452, 10.163, 7.682], [8.366, 7.775, 5.543], [2.668, 2.952, 10.221], [2.732, 6.909, 7.239], [2.981, 6.976, 12.726], [0.962, 0.732, 5.358], [6.245, 9.304, 9.941], [6.168, 5.134, 14.935], [4.937, 9.534, 10.888], [9.45, 2.54, 5.606], [2.49, 1.681, 7.096], [10.091, 8.114, 13.56], [7.912, 9.303, 5.884], [3.803, 2.483, 14.683], [4.199, 0.536, 10.667], [9.066, 6.73, 6.598], [9.17, 7.367, 12.408], [4.341, 6.862, 6.894], [4.889, 5.607, 5.989], [0.548, 9.434, 13.268], [9.337, 5.275, 5.916], [9.741, 3.626, 9.183], [9.017, 0.661, 18.097], [0.046, 7.358, 6.928], [2.695, 5.658, 10.187], [9.237, 4.426, 10.505], [7.828, 9.237, 7.518], [9.47, 9.436, 22.155], [0.701, 7.481, 18.42], [10.496, 1.939, 15.945], [0.083, 0.686, 21.876], [6.802, 7.685, 23.246], [5.65, 2.436, 23.685], [4.211, 2.434, 22.166], [2.842, 9.427, 23.628], [9.161, 9.364, 20.069], [0.398, 5.936, 23.691], [1.479, 5.78, 19.915], [5.651, 5.939, 23.685], [1.07, 3.598, 18.748], [6.66, 2.536, 19.573], [6.802, 4.186, 23.251], [2.841, 5.93, 23.639], [3.157, 1.081, 14.214], [0.084, 4.184, 21.879], [9.467, 2.436, 22.158], [2.41, 7.633, 19.591], [2.805, 0.684, 21.68], [5.33, 4.184, 21.87], [2.842, 2.426, 23.644], [4.003, 9.478, 19.99], [9.469, 5.936, 22.154], [3.685, 4.683, 17.856], [0.398, 2.433, 23.695], [9.136, 4.255, 17.922], [6.57, 4.7, 17.753], [3.775, 7.63, 18.116], [2.646, 2.996, 15.79], [7.717, 4.704, 16.13], [10.381, 9.51, 18.425], [4.081, 3.781, 13.735], [9.145, 1.77, 14.391], [5.332, 7.682, 21.86], [4.213, 5.932, 22.165], [2.808, 7.672, 21.68], [8.089, 2.44, 23.623], [7.749, 7.784, 19.537], [3.496, 0.048, 17.648], [3.979, 5.89, 20.079], [1.55, 7.681, 23.265], [1.549, 4.181, 23.271], [8.058, 4.186, 21.666], [9.205, 2.477, 19.945], [5.206, 6.063, 18.446], [8.058, 0.69, 21.666], [6.799, 0.686, 23.249], [9.243, 5.977, 19.877], [2.713, 0.545, 19.441], [8.089, 9.436, 23.616], [2.762, 4.148, 19.612], [3.588, 2.348, 19.953], [7.612, 0.82, 19.524], [2.806, 4.174, 21.687], [0.399, 9.434, 23.692], [4.215, 9.432, 22.157], [6.291, 7.681, 17.964], [1.551, 0.682, 23.267], [1.02, 5.383, 16.868], [0.086, 7.686, 21.871], [7.758, 4.199, 19.529], [5.65, 9.436, 23.679], [8.09, 5.94, 23.618], [1.456, 9.438, 19.78], [8.06, 7.684, 21.664], [6.596, 9.502, 19.728], [6.66, 5.992, 19.898], [5.328, 0.686, 21.864], [10.116, 2.384, 17.942], [5.119, 9.358, 18.226], [2.581, 4.765, 16.362], [7.789, 8.571, 15.259], [5.187, 2.154, 15.484], [7.734, 8.089, 12.525], [3.478, 5.953, 15.332], [1.082, 0.904, 18.219], [8.828, 8.148, 17.84], [1.725, 0.547, 15.885], [3.723, 8.885, 13.782], [1.088, 9.292, 11.702], [7.514, 0.541, 14.389], [0.18, 5.658, 18.595], [6.383, 0.382, 17.582], [1.744, 9.328, 14.338], [0.105, 9.339, 16.395], [5.287, 9.766, 15.246], [7.125, 4.215, 12.172], [6.245, 0.728, 15.743], [4.709, 5.56, 14.03], [9.261, 7.981, 16.03], [9.04, 6.19, 15.864], [8.037, 2.83, 15.73], [6.668, 8.792, 13.841]]}, "structure_after_r2SCAN": {"cell_angstrom": [10.5, 10.5, 29.0], "elements": "O O O O O Si Si O Si Si Si O Si Si O O O Si O Si Si O O Si Si Si O O O O O Si O O O O O O O O Si O O O Si O O O O O O O O Si O O O Si Si O Si Si Si O Si O Si O O O O O Hf O O O Hf O Hf O O O O O O O Hf O O O Hf Hf O O O O Hf O O O O O O Hf Hf O Hf O Hf O O Hf O O Hf Hf O O Hf O Hf O Hf O Hf O Hf O O Hf O Hf O O Hf O O O O O O O Hf Hf Ti O O O O O O Ho Ho O O Ti O O O O O Ti Ti Ti O O Ti", "tags": "10101100000011110010110100110001001100111010000101011100101101001011011021122222121211221221222121211111111222211122211221121112221212122121121111111111111111111111111", "positions_angstrom": [[9.74, 7.499, 10.774], [6.463, 9.793, 5.305], [5.294, 7.545, 13.85], [7.145, 3.904, 5.686], [5.083, 3.132, 10.824], [9.339, 0.744, 9.05], [5.062, 9.721, 6.143], [4.737, 3.018, 6.229], [2.286, 0.317, 6.222], [1.471, 7.931, 7.491], [6.609, 5.971, 8.578], [3.157, 4.156, 7.959], [3.471, 6.611, 11.239], [8.654, 4.257, 11.966], [1.22, 8.144, 9.1], [4.716, 5.553, 11.72], [5.326, 6.929, 8.203], [5.747, 4.28, 6.42], [8.971, 5.707, 12.601], [3.699, 2.698, 7.418], [0.25, 8.672, 10.278], [10.144, 0.115, 13.362], [3.79, 0.089, 5.586], [5.849, 4.534, 11.116], [8.681, 3.822, 6.254], [6.807, 9.943, 8.572], [9.864, 9.92, 9.777], [3.954, 8.089, 10.602], [4.597, 8.189, 6.033], [6.177, 4.528, 7.971], [0.676, 4.201, 8.598], [4.027, 2.081, 10.155], [8.748, 3.639, 7.873], [8.982, 10.395, 5.366], [9.218, 3.048, 12.858], [6.62, 5.606, 10.13], [1.889, 9.407, 6.934], [8.011, 6.479, 7.857], [9.862, 2.089, 9.755], [7.705, 0.726, 9.033], [2.213, 4.282, 9.291], [4.516, 2.015, 8.638], [5.212, 9.651, 12.354], [9.978, 0.842, 7.582], [9.97, 1.032, 5.966], [5.452, 10.163, 7.682], [8.366, 7.775, 5.543], [2.58, 2.909, 10.163], [2.732, 6.909, 7.239], [2.965, 6.899, 12.732], [0.962, 0.732, 5.358], [6.181, 9.31, 9.916], [5.989, 4.988, 14.38], [4.823, 9.509, 10.802], [9.45, 2.54, 5.606], [2.49, 1.681, 7.096], [9.964, 7.935, 13.395], [7.912, 9.303, 5.884], [3.339, 2.382, 14.559], [4.046, 0.481, 10.564], [9.066, 6.73, 6.598], [9.025, 7.261, 12.221], [4.341, 6.862, 6.894], [4.889, 5.607, 5.989], [0.444, 9.238, 13.157], [9.337, 5.275, 5.916], [9.754, 3.595, 9.156], [8.601, 0.502, 17.67], [0.046, 7.358, 6.928], [2.614, 5.649, 10.155], [9.189, 4.393, 10.433], [7.828, 9.237, 7.518], [9.017, 9.301, 21.668], [0.36, 7.313, 17.837], [10.091, 1.814, 15.602], [-0.37, 0.551, 21.388], [6.349, 7.551, 22.759], [5.197, 2.301, 23.198], [3.758, 2.299, 21.679], [2.389, 9.293, 23.141], [8.698, 9.228, 19.616], [-0.055, 5.802, 23.204], [1.096, 5.685, 19.429], [5.198, 5.804, 23.198], [0.606, 3.523, 18.37], [6.24, 2.482, 19.18], [6.35, 4.052, 22.764], [2.388, 5.796, 23.152], [2.869, 0.981, 13.899], [-0.369, 4.05, 21.392], [9.015, 2.302, 21.671], [2.049, 7.517, 19.088], [2.352, 0.55, 21.193], [4.878, 4.049, 21.382], [2.389, 2.292, 23.157], [3.589, 9.351, 19.495], [9.016, 5.802, 21.667], [3.364, 4.425, 17.402], [-0.054, 2.299, 23.208], [8.682, 4.013, 17.408], [6.192, 4.606, 17.197], [3.398, 7.593, 17.627], [2.298, 2.558, 15.839], [7.403, 4.43, 15.68], [9.964, 9.401, 18.04], [3.172, 4.028, 14.088], [8.868, 1.511, 14.073], [4.879, 7.548, 21.373], [3.76, 5.797, 21.678], [2.355, 7.537, 21.192], [7.636, 2.305, 23.136], [7.27, 7.69, 19.049], [3.035, -0.089, 17.163], [3.57, 5.787, 19.546], [1.098, 7.547, 22.778], [1.096, 4.046, 22.784], [7.605, 4.051, 21.179], [8.77, 2.329, 19.493], [4.754, 5.978, 17.843], [7.605, 0.555, 21.179], [6.346, 0.552, 22.762], [8.883, 5.783, 19.363], [2.327, 0.39, 19.014], [7.637, 9.302, 23.129], [2.363, 4.024, 19.116], [3.151, 2.218, 19.485], [7.174, 0.741, 19.086], [2.353, 4.039, 21.2], [-0.053, 9.299, 23.205], [3.762, 9.298, 21.67], [5.902, 7.594, 17.402], [1.098, 0.547, 22.78], [0.886, 5.14, 16.333], [-0.367, 7.552, 21.384], [7.315, 4.118, 19.04], [5.198, 9.301, 23.192], [7.637, 5.805, 23.131], [1.037, 9.272, 19.332], [7.608, 7.549, 21.176], [6.164, 9.405, 19.159], [6.218, 5.894, 19.34], [4.876, 0.551, 21.377], [9.718, 2.245, 17.6], [4.762, 9.303, 17.565], [2.429, 4.56, 15.787], [7.658, 8.338, 14.975], [4.913, 2.145, 14.983], [7.606, 8.032, 12.261], [3.628, 6.134, 15.505], [0.66, 0.775, 17.866], [8.478, 7.965, 17.448], [1.36, 0.452, 15.654], [3.654, 9.108, 13.781], [1.05, 9.126, 11.627], [7.222, 0.214, 14.033], [-0.164, 5.522, 18.104], [5.962, 0.572, 17.287], [1.611, 9.153, 14.236], [-0.234, 9.24, 16.035], [5.08, 9.768, 15.329], [7.048, 4.047, 12.044], [6.108, 0.919, 15.499], [4.442, 5.815, 13.922], [9.109, 7.701, 15.744], [8.778, 5.918, 15.568], [7.491, 2.408, 15.372], [6.627, 8.808, 13.613]]}, "notes_on_the_results": {"known_limit": "Where our DFT code holds a lanthanide's 4f shell in the core, it uses pslibrary's PAW files with an added f projector. That projector was set by agreement with VASP, so a repeat in VASP isn't wholly independent. "}, "run_times": ["melt and quench of 2 cells with the learned potential PET-MAD, 64 runs (167 atoms): 1,998 to 6,622 s each on 4 vCPUs (AMD EPYC, Intel Xeon).", "r²SCAN relaxation in our DFT code, 128 runs (167 atoms): 124 to 1,223 s each on 16 vCPUs (AMD EPYC, Intel Xeon).", "HSE06 single point in our DFT code, 4 runs (167 atoms): 518 to 1,206 s each on 16 vCPUs (AMD EPYC, Intel Xeon)."]}